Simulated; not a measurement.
{"formula": "BiMg2MnO6", "space_group": "R3", "property": "lattice thermal conductivity", "of": {"temperature_K": 300}, "method": {"name": "the phonons' Boltzmann equation with three-phonon, four-phonon and isotope scattering but none by electrons or spins, and wave-like tunnelling between branches, on forces from r²SCAN+U", "program": "The DFT code, phono3py 4.13 and FourPhonon 1.3, with our own scripts for the force constants", "known_error": "Our test against measurement left out runs that failed such a check."}, "notes": ["The crystal is taken as perfectly ordered, and any mixing of its elements on one kind of site, as in a solid solution, would usually lower the conductivity, and greatly if their masses differ widely.", "The forces are those of the ferromagnetic state that was calculated, at 0 K. Heat that the spins carry is left out, and so is their scattering of phonons. That scattering would lower the lattice's part, above all where the spins are disordered. In r²SCAN+U the crystal has no gap, or one of under 0.1 eV. Heat that electrons carry, which is most of a good metal's, is left out, and so is their scattering of phonons. In our test, InAs, InSb and black phosphorus, whose calculated gaps are under 0.1 eV, came within 13% of their measured conductivities. Cu, TiC and θ-TaN came within 15% of the lattice's part in published calculations that have that scattering, but W was 4 times as high. Al was about 2 to 3.5 times as high as published even without it. TiN, HfN, TaC and NbC, which were checked for their high values, were 4 to 9 times as high as published lattice parts.", "An element's sites are numbered in the order in which the structure lists them.", "The supercells' electrons are smeared by 0.2 eV, which weakens any anomaly that comes from the Fermi surface.", "Wavevectors q are in the reciprocal axes of the conventional cell.", "The vibrations are calculated without spin–orbit coupling, which can shift them with such heavy atoms.", "The remaining notes are on the crystal's structure and ground state.", "In our tests on oxides, the gap in r²SCAN with a U missed measured ones by 0.5 eV on average, and was about as often too wide as too narrow.", "r²SCAN+U can choose the wrong magnetic order, or give one to a crystal that really has none."], "caution": "Some of these results are doubtful; see the notes after them.", "structure": {"cell": {"a": 5.222, "c": 14.027}, "sites": [["Bi", "3a", 0, 0, 0], ["Mg", "3a", 0, 0, 0.21], ["Mg", "3a", 0, 0, 0.7215], ["Mn", "3a", 0, 0, 0.515], ["O", "9b", -0.0018, 0.6427, 0.7835], ["O", "9b", 0.0681, 0.3748, 0.2736]], "relaxed_in": "r²SCAN+U (U = 1.7 eV on Mn)", "starting_structure": "a calculated one from the Alexandria database"}, "values": {"conductivity_W_per_m_K": null}, "ground_state": {"method": "r²SCAN+U", "program": "dft", "energy_above_hull_meV_per_atom": 110, "magnetic_order": "ferromagnetic"}, "notes_on_the_results": {"notes": ["The conductivity isn't settled, since the fitted force constants miss the cubic forces by 26.5%, where the limit is 25%. That is a failure of the fit, which in a magnet or a metal can come of the electrons changing their state as the atoms move.", "The solution itself came to 3.69 W/(m K), as a mean over directions. That and the figures below may be far off, and count as no values. The force constants were fitted to the forces in 142 randomly displaced supercells, without the long-range forces of Born charges, which need a gap.", "By direction, the solution came to 3.75 W/(m K) in the plane of a and b, and 3.56 along c.", "The heat capacity is 2.92 MJ/(m³ K). In displacements as large as classical thermal motion's, the cubic forces are 16% of the harmonic ones. The strongest bonds set that figure, which says little of a loosely held atom. Over all the modes, most of which carry little heat, the phonons' widths are on average 3.4% of their frequencies. Four-phonon collisions make 7% of the scattering of those that carry the heat.", "Half of the heat is carried by phonons below 47 cm⁻¹, and nine tenths below 175, in a spectrum that reaches 622. Half is carried by free paths of over 57 nm, in modes that hold 0.26% of the heat capacity. Half is carried by phonons that are faster than 3.3 km/s, and half by those that live longer than 17 ps. These medians follow whichever modes still carry the heat, so more scattering can raise them.", "By frequency, in steps of 50 cm⁻¹ from zero, the shares of the heat are 52, 35, 1, 3, 1 and 2%, with 4% above 300. By branch, counted from the lowest at each wavevector, the first 6 carry 23, 33, 32, 2, 1 and 2%, and the other 24 together 7%.", "These are the 8 modes with the largest shares of the heat on this mesh of 1,089 wavevectors, each with its number of equivalent wavevectors, its frequency, speed and lifetime, and their joint share: branch 3 at q = (1/11, 0, 0), ×6, 44 cm⁻¹, 6.3 km/s, 31 ps, 12.5%; branch 2 at q = (1/11, 0, 0), ×6, 26 cm⁻¹, 3.8 km/s, 35 ps, 5.3%; branch 1 at q = (1/11, 0, 0), ×6, 23 cm⁻¹, 3.3 km/s, 46 ps, 5.1%; branch 3 at q = (0, 0, 1/3), ×2, 46 cm⁻¹, 5.5 km/s, 35 ps, 5.1%; branch 3 at q = (1/11, 0, 1/3), ×6, 64 cm⁻¹, 5.6 km/s, 13 ps, 4.2%; branch 2 at q = (0, 1/11, 1/3), ×6, 38 cm⁻¹, 3.6 km/s, 29 ps, 4.1%; branch 1 at q = (0, 1/11, 1/3), ×6, 35 cm⁻¹, 3.1 km/s, 36 ps, 3.8%; branch 3 at q = (0, 1/11, 1/3), ×6, 62 cm⁻¹, 5.4 km/s, 10 ps, 3.2%. The modes nearest Γ also stand for the longer waves that the mesh misses, so their shares, and those of the lowest frequencies, depend on the mesh.", "It would be 7% higher without four-phonon scattering, the same with one isotope of each element, and the same by relaxation times, which treat every collision as resisting the flow. Tunnelling between modes gives 12% of it, or 0.44 W/(m K), which is left out of the shares of the heat above. Our own correction for the longest sound waves, which phono3py's mesh samples poorly, gives 18% of the conductivity. In grains of 100 nm, whose walls scatter every phonon, it is 2.37 W/(m K), or 64% as much. That includes 0.44 W/(m K) of tunnelling, which was calculated again with the walls' scattering added to the modes' widths. Of the heat in those grains, tunnelling aside, half is carried below 62 cm⁻¹ and nine tenths below 271, and the lowest three branches carry 79%. With tunnelling, the conductivity within such a grain is 2.40 W/(m K) along a, 2.40 along b and 2.32 along c. Tunnelling isn't calculated again for the mean values without four-phonon scattering and with one isotope of each element, but is held at 0.44 W/(m K).", "By the fitted force constants, the lowest optical mode at Γ is 143 cm⁻¹, moving the atoms mostly along c, with 43% of its kinetic energy on Bi, 32% on O (18% on O2 and 14% on O1), 13% on Mg (13% on Mg2) and 12% on Mn; and the lowest mode of the waves that double the cell, at q = (1/2, 0, 1/2), is 53 cm⁻¹, with 76% of its kinetic energy on Bi and 16% on O (11% on O2). A mode can be low because its atoms are heavy, so these shares needn't show which atom is held most loosely.", "A separate calculation of its harmonic spectrum, by frozen waves, found no imaginary mode at its own wavevectors."]}, "run_times": {"this_property": ["Drawing of randomly displaced supercells: 2 s on 4 vCPUs (Intel Xeon).", "r²SCAN+U single point, 146 runs (spin-polarised): from 20 s (30 atoms, 50 k-points) to 1.9 min (50 atoms, 30 k-points) on 16 vCPUs, summing to 1.8 h.", "phono3py and FourPhonon, phonon Boltzmann transport with three-phonon scattering and randomly sampled four-phonon processes, after a fit of force constants to given forces (10 atoms, 1,089 three-phonon q-points): 4.4 min on 16 vCPUs (AMD EPYC).", "Together these used 30 vCPU-hours."]}}